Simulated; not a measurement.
{"formula": "SnOF2", "space_group": "P2_1", "property": "electric field gradients and quadrupole couplings", "method": {"name": "r²SCAN", "program": "dft", "known_error": "In our tests on 74 crystals, 83 quadrupole couplings of various elements lay typically 10% from the measured ones, and within 25% four times in five, though small ones can be far off."}, "notes": ["The gradients are for atoms at rest. Vzz is the tensor's principal value of largest size. A coupling is the size of eQVzz/h, for the isotope's tabulated quadrupole moment Q (Stone, IAEA, INDC(NDS)-0833, 2021). A site's number counts its element's sites in the structure's order.", "Spin–orbit coupling is left out, which can move the gradients at and beside Sn. In our tests it moved some heavy elements' by next to nothing, and Bi's in Bi₂Se₃ by over half.", "The remaining notes are on the crystal's structure and ground state.", "The gap of an oxide of Zn, Cd, In or tetravalent Sn in r²SCAN is often half the real one."], "caution": "Some of these results are doubtful; see the notes after them.", "values": {"sites": {"Sn1": {"Vzz_1e21_V_per_m2": -14.7, "asymmetry": 0.3}, "Sn2": {"Vzz_1e21_V_per_m2": 16.4, "asymmetry": 0.43}, "O1": {"Vzz_1e21_V_per_m2": 13.8, "asymmetry": 0.42, "Vzz_axis": "at 20° to its shortest bond (to Sn)", "isotope": "17O", "quadrupole_coupling_size_MHz": 8.54, "highest_NQR_line_MHz": 2.48}, "O2": {"Vzz_1e21_V_per_m2": -12.6, "asymmetry": 0.42, "Vzz_axis": "at 85° to its shortest bond (to Sn)", "isotope": "17O", "quadrupole_coupling_size_MHz": 7.8, "highest_NQR_line_MHz": 2.26}, "F1": {"Vzz_1e21_V_per_m2": 10.4, "asymmetry": 0.93}, "F2": {"Vzz_1e21_V_per_m2": 16.6, "asymmetry": 0.16}, "F3": {"Vzz_1e21_V_per_m2": 14.6, "asymmetry": 0.05}, "F4": {"Vzz_1e21_V_per_m2": 18.0, "asymmetry": 0.07}}}, "structure": {"cell": {"a": 4.975, "b": 7.377, "c": 5.576, "beta": 101.3}, "sites": [["Sn", "2a", -0.0046, 0, 0.1776], ["Sn", "2a", 0.4702, 0.2118, 0.5755], ["O", "2a", 0.2015, 0.282, 0.7665], ["O", "2a", 0.3336, 0.9536, 0.4592], ["F", "2a", 0.2017, 0.2485, 0.2446], ["F", "2a", 0.2265, 0.6347, 0.6085], ["F", "2a", 0.2335, 0.9333, 0.9603], ["F", "2a", 0.2707, 0.6013, 0.1252]], "relaxed_in": "r²SCAN", "starting_structure": "a calculated one from the Open Quantum Materials Database"}, "ground_state": {"method": "r²SCAN", "program": "dft", "energy_above_hull_meV_per_atom": 111, "magnetic_order": "none"}, "notes_on_the_results": {"notes": ["By Löwdin's projections, O1's p orbital along the axis of Vzz holds 1.47 electrons, and the two across it 1.81 each on average; O2's p orbital along the axis of Vzz holds 1.88 electrons, and the two across it 1.59 each on average. These counts move charge from anions to cations, so they compare only between sites with like neighbours, and to about 0.03 electron. In our tests such counts followed large changes of a gradient, but not always those of about 10%.", "Where the asymmetry is near 1, Vzz's sign and axis say little."]}, "run_times": {"this_property": ["r²SCAN single point with electric field gradients (16 atoms, 224 k-points): 12 s on 16 vCPUs (AMD EPYC).", "r²SCAN single point (16 atoms, 224 k-points): 16 s on 16 vCPUs (AMD EPYC).", "Together these used 7.5 vCPU-minutes."]}}